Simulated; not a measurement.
{"material": "amorphous SiO₂/largely crystalline HfO₂ with an oxide layer of 75% Ba and 25% Po", "family": "dipole layers between amorphous silica and largely crystalline hafnia", "design": {"dopant": "Ba", "codopant": "Po", "share": 25}, "added_cations_1e14_per_cm2": {"Ba": 5.44, "Po": 1.81}, "method": "Learned potentials made this structure. NEP89 quenched the two films, and PET-MAD relaxed them, and then, with every mass set to 25 u, melted the middle of the stack at 5000 K, held it at 3200 K for 4.5 ps, cooled it to 1400 K in 9 ps and then to 100 K, and relaxed it. r²SCAN at 500 eV (PAW, Γ point, dipole correction) then relaxed it for up to 12 steps, towards 0.12 eV/Å. Atoms tagged 0 stayed where the potentials put them, and those tagged 2 moved as one body. The undoped stacks' and crystalline oxides' values were calculated beforehand in the DFT code, with the same PAW files. A threshold shift is the vacuum step of a blank, which is the same stack with a layer of HfO₂, less this stack's.", "check_against_measurements": "This method missed its check: for six elements, differences between mean shifts were 0.32 V off, where 0.25 was allowed and predicting no change gives 0.44. That supports a large change's direction, and not its size. The other quantities are unchecked. No measured shift was compared for Ba. No measured shift was compared for Po.", "limits": "There is no silicon channel, gate metal or fixed charge, and the layer was put at the interface by hand. The potentials have no explicit long-range electrostatics. PET-MAD's energies favour large dipoles more than r²SCAN's do, so it probably exaggerates differences between layers. The slab's free faces can set its gap. The melt's height is fixed by an assumed volume for each oxide, which the added thickness mostly repeats.", "note": "This is one small glass. Its step scatters from glass to glass by 0.6 to 1.2 V, depending on the layer, so only the mean of many is a prediction. A state's shares are as the DFT code divides it among the atoms, and another division would give other shares.", "zero_of_the_shifts": "The blank only adds HfO₂ to HfO₂, which should shift nothing, yet its vacuum step lies 0.26 ± 0.05 V from that of the stack with no layer, for an unknown cause. So the zero of these shifts is unsure by about that much, and those from the blank were mostly more negative than the measured ones.", "threshold_shift_of_all_cells_V": {"mean": -1.208, "standard_error": 0.083, "cells": 128, "mean_from_the_stack_with_no_layer": -0.944}, "r2SCAN": {"vacuum_step_hafnia_less_silica_eV": 0.692, "slab_gap_eV": 2.772, "highest_filled_state_shares": {"O": 0.94, "Si": 0.0, "Hf": 0.05, "Ba": 0.0, "Po": 0.0}, "lowest_empty_state_shares": {"O": 0.44, "Si": 0.01, "Hf": 0.04, "Ba": 0.08, "Po": 0.43}, "threshold_shift_V": -2.154, "largest_force_left_eV_per_angstrom": 0.493, "dopants": {"Ba": {"effective_coordination_number": 5.27, "oxygen_bond_angstrom": 2.672, "share_of_its_oxygens_on_Si": 0.48, "share_of_its_oxygens_on_Hf": 0.48}, "Po": {"effective_coordination_number": 3.69, "oxygen_bond_angstrom": 2.063, "share_of_its_oxygens_on_Si": 0.38, "share_of_its_oxygens_on_Hf": 0.5}}, "Si_O_Si_bridges": 43, "oxygens_on_one_Si": 10, "O_O_bonds": 0}, "structure_from_the_learned_potentials": {"cell_angstrom": [10.5, 10.5, 30.0], "elements": "O Si O O O O O O O O O O O Si Si Si O O Si Si O O O O Si Si O Si Si O Si O Si O O O O Si O Si Si O O O Si O O O O O Si O O O O O O O Si O Si O Si O O Si Si Si Si O O O Hf O O Hf Hf O O O O O O O O O O O O Hf O O O Hf O Hf O O O O O O Hf O Hf O O Hf Hf Hf O O Hf O O O Hf Hf O O O O Hf O Hf Hf O Hf O Hf O Hf O O Hf Hf O O O Hf O O O Hf Ba O Po Ba O Ba O O Po O O O O Ba O O Ba Ba", "tags": "011001110001000011001101111100011001001110000010100101100001111000110011111211222221112122211112112122211122112122221122112121221122211222111212111111111111111111", "positions_angstrom": [[9.02, 7.674, 6.239], [6.722, 7.54, 11.734], [3.244, 7.635, 11.037], [6.569, 7.898, 8.848], [5.704, 0.952, 7.89], [4.942, 0.134, 14.058], [7.315, 6.767, 12.981], [2.418, 1.511, 10.233], [7.184, 9.766, 6.301], [5.627, 4.313, 5.672], [6.888, 3.154, 7.557], [0.471, 1.499, 12.219], [9.786, 10.264, 6.198], [10.114, 6.482, 6.577], [3.222, 9.884, 6.519], [6.782, 3.162, 5.929], [1.468, 6.104, 14.917], [1.346, 7.789, 12.876], [4.653, 4.762, 6.938], [9.652, 3.538, 6.213], [5.934, 6.431, 10.719], [1.016, 6.531, 10.574], [3.261, 10.345, 8.071], [5.923, 2.475, 9.938], [7.032, 5.425, 13.928], [2.014, 7.708, 9.965], [1.679, 9.335, 9.868], [0.498, 6.709, 13.819], [9.175, 4.836, 8.835], [6.327, 1.685, 5.438], [5.993, 0.391, 6.366], [6.936, 10.394, 9.847], [3.345, 0.405, 13.701], [0.166, 2.249, 6.072], [3.303, 5.57, 6.514], [0.044, 5.491, 12.728], [5.41, 5.811, 7.904], [2.508, 6.942, 6.931], [5.866, 8.838, 12.218], [6.894, 1.296, 10.695], [7.583, 8.994, 9.447], [2.224, 7.022, 8.523], [3.272, 8.268, 6.438], [9.987, 6.098, 8.169], [8.67, 9.215, 6.729], [1.891, 0.118, 5.897], [8.004, 8.226, 10.863], [4.352, 3.371, 7.775], [5.909, 0.992, 11.951], [10.084, 5.055, 5.766], [0.534, 0.724, 6.601], [9.874, 4.519, 10.285], [1.067, 7.062, 6.219], [2.981, 9.698, 12.667], [8.328, 1.751, 11.101], [8.748, 9.251, 8.351], [8.274, 3.358, 5.357], [9.363, 3.619, 7.796], [5.638, 2.512, 8.363], [3.029, 1.775, 12.772], [6.17, 10.274, 13.013], [3.862, 7.23, 13.567], [0.578, 5.106, 11.224], [4.597, 10.316, 5.798], [0.81, 0.624, 8.23], [6.348, 6.304, 9.104], [1.803, 2.126, 11.688], [2.928, 8.085, 12.587], [2.168, 0.381, 9.12], [7.698, 5.417, 9.099], [7.593, 10.315, 13.722], [1.658, 3.808, 11.403], [0.254, 7.681, 19.285], [5.517, 6.588, 18.842], [7.275, 9.009, 20.976], [2.009, 0.872, 24.21], [1.924, 10.368, 20.584], [0.236, 3.791, 20.932], [3.758, 7.271, 24.642], [3.758, 10.078, 24.583], [7.257, 10.08, 24.59], [7.26, 2.021, 24.641], [3.759, 4.829, 24.588], [7.195, 1.03, 20.925], [7.236, 3.73, 21.038], [2.056, 6.64, 18.954], [8.999, 4.875, 22.634], [9.012, 6.501, 18.973], [9.008, 7.597, 22.826], [9.008, 0.875, 24.213], [5.507, 10.123, 22.629], [3.654, 1.021, 20.608], [1.818, 9.232, 18.94], [5.485, 10.404, 20.528], [0.284, 6.242, 20.714], [2.009, 6.123, 24.215], [5.818, 5.812, 14.965], [5.534, 3.796, 18.932], [8.998, 10.124, 22.628], [9.075, 9.029, 19.065], [7.256, 4.831, 24.596], [5.508, 4.875, 22.633], [5.51, 0.874, 24.214], [2.635, 0.278, 15.119], [5.497, 5.184, 20.497], [5.561, 1.267, 18.859], [3.758, 2.019, 24.64], [0.259, 3.46, 23.114], [2.172, 10.085, 17.026], [2.006, 5.085, 20.451], [2.006, 4.871, 22.632], [3.628, 8.658, 17.185], [3.76, 8.709, 23.112], [2.009, 2.344, 22.823], [5.509, 7.596, 22.829], [2.006, 10.12, 22.627], [3.796, 7.75, 19.154], [9.059, 5.044, 20.493], [0.256, 10.079, 24.58], [0.26, 7.271, 24.64], [3.75, 8.957, 20.879], [0.318, 0.968, 20.336], [0.259, 8.708, 23.11], [2.745, 1.193, 17.994], [7.259, 3.464, 23.117], [9.014, 10.473, 20.453], [7.26, 7.273, 24.643], [3.759, 3.46, 23.114], [2.307, 3.81, 18.892], [7.191, 2.444, 19.461], [0.26, 2.02, 24.639], [9.007, 6.125, 24.218], [5.511, 2.347, 22.828], [5.619, 9.082, 19.041], [7.329, 7.788, 19.332], [5.51, 6.124, 24.218], [9.009, 2.348, 22.826], [0.258, 4.829, 24.586], [8.601, 3.851, 18.856], [3.838, 2.538, 19.244], [3.825, 3.685, 20.984], [2.009, 7.594, 22.825], [7.243, 6.245, 20.712], [7.258, 8.714, 23.114], [8.953, 2.962, 13.228], [6.72, 4.213, 12.916], [3.614, 5.925, 15.195], [4.56, 4.04, 11.913], [8.311, 5.002, 14.798], [5.783, 10.031, 16.693], [3.781, 6.23, 20.689], [9.81, 7.692, 14.332], [9.361, 8.829, 16.254], [8.551, 1.14, 18.797], [0.222, 10.475, 16.658], [7.528, 8.05, 17.153], [3.523, 4.312, 14.15], [0.193, 2.424, 18.198], [0.297, 8.957, 21.007], [0.227, 7.74, 17.144], [9.828, 9.72, 12.342], [7.373, 5.353, 17.096]]}, "structure_after_r2SCAN": {"cell_angstrom": [10.5, 10.5, 30.0], "elements": "O Si O O O O O O O O O O O Si Si Si O O Si Si O O O O Si Si O Si Si O Si O Si O O O O Si O Si Si O O O Si O O O O O Si O O O O O O O Si O Si O Si O O Si Si Si Si O O O Hf O O Hf Hf O O O O O O O O O O O O Hf O O O Hf O Hf O O O O O O Hf O Hf O O Hf Hf Hf O O Hf O O O Hf Hf O O O O Hf O Hf Hf O Hf O Hf O Hf O O Hf Hf O O O Hf O O O Hf Ba O Po Ba O Ba O O Po O O O O Ba O O Ba Ba", "tags": "011001110001000011001101111100011001001110000010100101100001111000110011111211222221112122211112112122211122112122221122112121221122211222111212111111111111111111", "positions_angstrom": [[9.02, 7.674, 6.239], [6.787, 7.507, 11.746], [3.284, 7.628, 11.009], [6.569, 7.898, 8.848], [5.704, 0.952, 7.89], [5.017, 0.221, 13.99], [7.38, 6.643, 12.922], [2.425, 1.564, 10.149], [7.184, 9.766, 6.301], [5.627, 4.313, 5.672], [6.888, 3.154, 7.557], [0.534, 1.435, 12.163], [9.786, 10.264, 6.198], [10.114, 6.482, 6.577], [3.222, 9.884, 6.519], [6.782, 3.162, 5.929], [1.585, 6.092, 15.011], [1.48, 7.758, 12.946], [4.653, 4.762, 6.938], [9.652, 3.538, 6.213], [5.944, 6.442, 10.717], [1.01, 6.573, 10.581], [3.261, 10.345, 8.071], [5.852, 2.48, 9.934], [7.076, 5.324, 13.924], [2.032, 7.72, 9.969], [1.702, 9.347, 9.869], [0.581, 6.697, 13.907], [9.175, 4.836, 8.835], [6.327, 1.685, 5.438], [5.993, 0.391, 6.366], [6.981, 10.403, 9.839], [3.443, 0.492, 13.553], [0.166, 2.249, 6.072], [3.303, 5.57, 6.514], [0.179, 5.476, 12.769], [5.41, 5.811, 7.904], [2.508, 6.942, 6.931], [6.013, 8.84, 12.289], [6.931, 1.348, 10.622], [7.596, 8.988, 9.458], [2.224, 7.022, 8.523], [3.272, 8.268, 6.438], [9.987, 6.098, 8.169], [8.67, 9.215, 6.729], [1.891, 0.118, 5.897], [8.047, 8.197, 10.849], [4.352, 3.371, 7.775], [6.023, 0.999, 11.908], [10.084, 5.055, 5.766], [0.534, 0.724, 6.601], [9.876, 4.57, 10.292], [1.067, 7.062, 6.219], [3.106, 9.691, 12.622], [8.328, 1.969, 10.876], [8.748, 9.251, 8.351], [8.274, 3.358, 5.357], [9.363, 3.619, 7.796], [5.638, 2.512, 8.363], [3.138, 1.827, 12.59], [6.274, 10.324, 13.004], [4.006, 7.17, 13.485], [0.591, 5.133, 11.239], [4.597, 10.316, 5.798], [0.81, 0.624, 8.23], [6.348, 6.304, 9.104], [1.82, 2.141, 11.614], [3.028, 8.074, 12.577], [2.168, 0.381, 9.12], [7.698, 5.417, 9.099], [7.688, 10.489, 13.721], [1.664, 3.818, 11.342], [0.908, 8.624, 19.181], [6.131, 7.548, 18.667], [7.939, 10.023, 20.718], [2.596, 1.87, 24.007], [2.525, 11.399, 20.423], [0.82, 4.776, 20.666], [4.345, 8.268, 24.439], [4.345, 11.076, 24.38], [7.844, 11.077, 24.387], [7.847, 3.019, 24.438], [4.345, 5.826, 24.385], [7.79, 2.049, 20.727], [7.823, 4.723, 20.821], [2.615, 7.551, 18.764], [9.585, 5.873, 22.431], [9.634, 7.565, 18.788], [9.594, 8.594, 22.624], [9.594, 1.872, 24.01], [6.094, 11.121, 22.426], [4.24, 2.028, 20.426], [2.474, 10.105, 18.908], [6.065, 11.415, 20.357], [0.885, 7.229, 20.59], [2.596, 7.12, 24.012], [5.963, 5.862, 15.014], [6.098, 4.754, 18.716], [9.584, 11.121, 22.426], [9.758, 10.098, 18.711], [7.843, 5.828, 24.393], [6.094, 5.872, 22.43], [6.096, 1.871, 24.011], [2.638, 0.566, 14.914], [6.079, 6.128, 20.288], [6.146, 2.226, 18.663], [4.345, 3.016, 24.437], [0.846, 4.457, 22.912], [2.609, 10.825, 16.951], [2.605, 6.019, 20.245], [2.593, 5.868, 22.429], [4.176, 9.533, 17.062], [4.347, 9.706, 22.909], [2.596, 3.342, 22.62], [6.095, 8.593, 22.626], [2.593, 11.117, 22.424], [4.37, 8.719, 19.022], [9.642, 6.042, 20.296], [0.843, 11.076, 24.377], [0.846, 8.268, 24.437], [4.348, 9.966, 20.734], [0.907, 1.965, 20.119], [0.846, 9.705, 22.908], [3.353, 2.009, 17.786], [7.845, 4.462, 22.914], [9.602, 11.512, 20.263], [7.847, 8.27, 24.44], [4.346, 4.457, 22.911], [2.947, 4.793, 18.616], [7.766, 3.449, 19.233], [0.847, 3.017, 24.436], [9.594, 7.123, 24.015], [6.098, 3.344, 22.626], [6.145, 10.04, 18.911], [7.828, 8.732, 19.166], [6.096, 7.122, 24.015], [9.595, 3.345, 22.623], [0.844, 5.827, 24.383], [9.134, 4.907, 18.623], [4.42, 3.478, 19.001], [4.391, 4.666, 20.751], [2.595, 8.591, 22.622], [7.833, 7.221, 20.528], [7.845, 9.711, 22.912], [8.936, 2.831, 13.171], [6.654, 4.109, 12.958], [3.761, 5.994, 15.202], [4.516, 4.142, 11.922], [8.418, 4.9, 14.695], [6.188, 10.993, 16.567], [4.37, 7.206, 20.486], [9.88, 7.622, 14.374], [9.897, 10.121, 16.602], [9.101, 2.119, 18.571], [0.695, 11.702, 16.788], [8.018, 9.112, 17.064], [3.653, 4.326, 14.271], [0.78, 3.519, 17.959], [0.794, 9.965, 20.792], [1.055, 9.082, 16.944], [9.92, 9.518, 12.562], [8.101, 6.455, 16.746]]}, "run_times": ["melt and quench of 2 cells with the learned potential PET-MAD, 64 runs (162 atoms): 1,970 to 12,846 s each on 4 vCPUs (AMD EPYC, Intel Xeon).", "r²SCAN relaxation, 128 runs (162 atoms): 371 to 2,532 s each on 16 vCPUs (AMD EPYC, Intel Xeon).", "HSE06 single point, 4 runs (162 atoms): 584 to 1,464 s each on 16 vCPUs (AMD EPYC, Intel Xeon)."]}